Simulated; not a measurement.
{"formula": "SrAl2O4", "space_group": "P2_1", "property": "relaxed structure and ground state", "method": {"name": "HSEsol", "program": "dft", "in_general": "The crystal is relaxed with density functional theory in a plane-wave PAW code, using HSEsol, a hybrid of PBEsol with a quarter of exact exchange at short range, with spin. DFT starts from a learned potential's guess (PET-MAD or PET-OMat) where that lies near the starting structure, and from the starting structure too where the guess goes far. A few collinear magnetic orders are tried wherever a moment survives, and the relaxation keeps the starting symmetry unless such an order lowers it. All this is at 0 K, for perfectly ordered crystals, without zero-point energy, spin–orbit coupling, a Hubbard U or long-range dispersion forces. Here r²SCAN relaxes each crystal first and searches its magnetic orders. HSEsol then relaxes it again on a coarser k-mesh, and its energy is corrected to the usual mesh by the change that r²SCAN shows between the two. In HSE06, where we tested it, that leaves an error of about 2 meV per atom in an insulator, and up to 20 in a metal. Where both functionals give a crystal no moments and a gap of over 0.15 eV, and r²SCAN shows that the coarser mesh displaces its structure, that is corrected in the same way.", "caveats": ["HSEsol keeps HSE06's screening length, which HSE06's authors chose partly by its agreement with 13 solids' measured band gaps, and this crystal may have been among them."]}, "values": {"volume_Å3_per_atom": 13.4, "density_g_per_cm3": 3.64, "formation_energy_eV_per_atom": -3.231, "band_gap_eV": 5.94, "least_direct_gap_eV": 6.04, "magnetic_order": "none"}, "structure": {"cell": {"a": 5.13, "b": 8.744, "c": 8.381, "beta": 93.59}, "sites": [["Sr", "2a", 0.199, 0, 0.0306], ["Sr", "2a", 0.2525, 0.9925, 0.4877], ["Al", "2a", 0.1993, 0.3224, 0.3201], ["Al", "2a", 0.2211, 0.3239, 0.7088], ["Al", "2a", 0.2723, 0.6538, 0.2003], ["Al", "2a", 0.2886, 0.6614, 0.8102], ["O", "2a", 0.0618, 0.1974, 0.8299], ["O", "2a", 0.0981, 0.8276, 0.7954], ["O", "2a", 0.0991, 0.5088, 0.7331], ["O", "2a", 0.1155, 0.274, 0.5133], ["O", "2a", 0.3458, 0.5019, 0.3296], ["O", "2a", 0.3567, 0.6048, 0.0085], ["O", "2a", 0.4081, 0.1756, 0.2694], ["O", "2a", 0.4372, 0.8219, 0.2639]], "relaxed_in": "HSEsol", "starting_structure": "a measured one from the Crystallography Open Database", "before_relaxation": {"space_group": "P2_1", "cell": {"a": 5.163, "b": 8.816, "c": 8.447, "beta": 93.42}, "sites": [["Sr", "2a", 0.202, 0, 0.0292], ["Sr", "2a", 0.2507, 0.9929, 0.4905], ["Al", "2a", 0.2025, 0.3222, 0.3191], ["Al", "2a", 0.2236, 0.3244, 0.7087], ["Al", "2a", 0.2713, 0.6535, 0.2003], ["Al", "2a", 0.2842, 0.6615, 0.8105], ["O", "2a", 0.064, 0.1959, 0.826], ["O", "2a", 0.094, 0.8239, 0.794], ["O", "2a", 0.102, 0.5089, 0.735], ["O", "2a", 0.124, 0.2739, 0.513], ["O", "2a", 0.345, 0.4999, 0.327], ["O", "2a", 0.349, 0.6049, 0.01], ["O", "2a", 0.411, 0.1769, 0.264], ["O", "2a", 0.436, 0.8189, 0.265]]}}, "measured": ["Measured at an unlisted temperature: a = 5.163 Å, b = 8.816 Å, c = 8.447 Å and β = 93.42° (Zeitschrift für anorganische und allgemeine Chemie, 1981; COD 2002284). The relaxed volume is 2.2% smaller. In the measured cell, the relaxed fractional coordinates put every atom within 0.06 Å of its measured place."], "notes_on_the_results": {"notes": ["Relaxed SrAl₂O₄: space group P2_1, 28 atoms in the primitive cell, 13.40 Å³ per atom, 3.64 g/cm³", "Neighbours: Sr1 has 8 O at 2.48 to 3.22 Å and 4 Al at 3.20 to 3.36 Å [2 more O at 3.56 to 3.60 Å]. Sr2 has 7 O (6 at 2.49 to 2.69 and 1 at 3.10 Å) [2 more O at 3.52 to 3.57 Å]. Al1, Al2, Al3 and Al4 have 4 O at 1.74 to 1.76 Å [AlO₄ tetrahedron, angles 102 to 115°]. O1, O2 and O6 have 2 Al at 1.74 to 1.76 Å (119 to 139° apart) and 2 Sr (1 at 2.48 to 2.51 and 1 at 2.99 to 3.22 Å). O3, O4, O7 and O8 have 2 Al at 1.74 to 1.76 Å (120 to 137° apart) and 2 Sr at 2.51 to 2.73 Å. O5 has 2 Al at 1.74 Å (126° apart) and 1 Sr at 2.49 Å. The shortest Al–Al distance is 3.02 Å and Sr–Sr 3.82 Å.", "Formation energy: −3.231 eV per atom, from fcc Sr (space group Fm-3m, ferromagnetic in the lowest state that our search found in HSEsol, unlike the real metal), fcc Al (space group Fm-3m) and O₂ molecules.", "Magnetism: no moments.", "r²SCAN had relaxed the crystal to 13.69 Å³ per atom.", "Band gap (HSEsol): 5.94 eV, indirect, from the zone-boundary point k = (0.5, 0, 0) to Γ. The least direct gap is 6.04 eV, at Γ. On this structure r²SCAN's gap is 5.03 eV, and its least direct gap is 5.12 eV. Here k is in the reciprocal axes of the conventional cell."]}, "run_times": {"this_calculation": ["The learned potential PET-MAD, first guess at the structure, which DFT may not use (28 atoms): 14 s on 4 vCPUs (Intel Xeon).", "r²SCAN single point, 3 runs (28 atoms): from 10 s (12 k-points) to 93 s (24 k-points, spin-polarised) on 4 vCPUs, summing to 2.6 min.", "r²SCAN single point (28 atoms, 108 k-points): 20 s on 16 vCPUs (Intel Xeon).", "r²SCAN relaxation (28 atoms, 24 k-points, 4 steps): 38 s on 4 vCPUs (Intel Xeon Platinum 8488C).", "HSEsol relaxation (28 atoms, 12 k-points, 5 steps): 5.2 min on 16 vCPUs (Intel Xeon).", "r²SCAN single point with band energies, 2 runs (28 atoms, 24 k-points): 11 s (bands at 20 k-points) and 36 s (bands at 66 k-points) on 16 vCPUs (Intel Xeon).", "r²SCAN single point with band energies (28 atoms, 24 k-points, bands at 10 k-points): 28 s on 4 vCPUs (Intel Xeon).", "HSEsol single point with band energies (28 atoms, 16 k-points, bands at 1 k-point): 1.7 min on 16 vCPUs (Intel Xeon).", "Together these used 2.4 vCPU-hours."]}}